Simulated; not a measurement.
{"formula": "Hf2TaRh", "space_group": "P4/mmm", "property": "plasma frequency and Fermi velocity", "method": {"name": "r²SCAN", "program": "The DFT code and BoltzTraP2 26.3.1", "known_error": "In our tests on 28 metals, its plasma frequencies missed the measured ones by 13% in the median and were mostly too high, most of all in the magnets Fe and FeSn, at 1.7 and 2.6 times the measured."}, "notes": ["BoltzTraP2 interpolated the bands from 252 irreducible k-points. The sums over the Fermi surface are at 300 K, without spin–orbit coupling. The plasma frequency is Drude's, unscreened. All electrons are taken to have one mean free path λ, which isn't calculated. Correlations that make electrons heavier are left out."], "structure": {"cell": {"a": 3.254, "c": 6.97}, "sites": [["Hf", "2g", 0, 0, 0.2659], ["Ta", "1c", 0.5, 0.5, 0], ["Rh", "1d", 0.5, 0.5, 0.5]], "relaxed_in": "r²SCAN", "starting_structure": "a calculated one from the Alexandria database"}, "values": {"plasma_frequency_eV": 4.76, "rms_fermi_velocity_1e5_m_per_s": 4.82, "resistivity_times_mean_free_path_1e-16_ohm_m2": 11.2, "lowest_plasma_frequency_eV": 2.98, "highest_plasma_frequency_eV": 5.43, "resistivity_times_mean_free_path_along_best_axis_1e-16_ohm_m2": 8.81, "resistivity_times_mean_free_path_along_worst_axis_1e-16_ohm_m2": 25.1}, "ground_state": {"method": "r²SCAN", "program": "dft", "energy_above_hull_meV_per_atom": 32, "magnetic_order": "none"}, "notes_on_the_results": {"notes": ["The plasma frequency is 5.43 eV in the ab plane and 2.98 along c, with a root mean square of 4.76. On their own k-mesh, these sums have 0.69 states per eV and atom at the Fermi level.", "The resistivity times λ is 8.81 × 10⁻¹⁶ Ω m² in the ab plane and 25.1 along c, with a harmonic mean of 11.2."]}, "run_times": {"this_property": ["r²SCAN single point with band energies, 3 runs (4 atoms, 576 k-points): from 6 s (bands at 105 k-points) to 16 s (bands at 320 k-points) on 4 vCPUs (AMD EPYC), summing to 30 s.", "BoltzTraP2, band interpolation and Boltzmann transport, 2 runs (4 atoms, 6 bands): 6 s (105 irreducible k-points) and 8 s (252 irreducible k-points) on 4 vCPUs (AMD EPYC).", "Together these used 2.9 vCPU-minutes."]}}